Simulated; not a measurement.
{"formula": "Cs3VF8", "space_group": "P6_3mc", "property": "spin–orbit splittings at the band edges", "method": {"name": "r²SCAN with spin–orbit coupling", "program": "dft", "known_error": "In our tests on 11 semiconductors with no atom heavier than tellurium, r²SCAN's split-off energies were typically 5% under the measured ones (in Carrier and Wei, arXiv:cond-mat/0403409), while its gaps are usually too narrow, and its spin splittings have had only one test against measurement (Sakano et al., arXiv:1205.3005)."}, "notes": ["The bands, and so the gap, were made self-consistent with spin–orbit coupling, with no atom moved.", "Coordinates of k are in the reciprocal axes of the conventional cell."], "values": {"r²SCAN_gap_without_the_coupling_eV": 0.53, "r²SCAN_gap_with_the_coupling_eV": 0.52, "valence_top_at": "K", "conduction_bottom_at": "near k = (0, 0, 0.17)", "valence_spin_splitting_meV": 0, "conduction_spin_splitting_meV": 0, "conduction_spin_splitting_coefficient_α_eV_Å": "under 0.05"}, "structure": {"cell": {"a": 8.677, "c": 7.631}, "sites": [["Cs", "6c", 0.1565, 0.8435, 0], ["V", "2b", "1/3", "2/3", 0.467], ["F", "2a", 0, 0, 0.2554], ["F", "2b", "1/3", "2/3", 0.9573], ["F", "6c", 0.2354, 0.7646, 0.5992], ["F", "6c", 0.4306, 0.5694, 0.3321]], "relaxed_in": "r²SCAN", "starting_structure": "a calculated one from the Alexandria database"}, "ground_state": {"method": "r²SCAN", "program": "dft", "energy_above_hull_meV_per_atom": 28, "magnetic_order": "none"}, "notes_on_the_results": {"notes": ["Without the coupling, neither edge is a threefold level that lies clear of the other bands, so no split-off energy is given.", "Spins at the valence edge: the band's two branches lie within 1 meV of each other. The edge is a valley away from the k-points at which time reversal makes them meet, so it has no linear coefficient.", "Spins at the conduction edge: the band's two branches lie within 1 meV of each other. Near Γ they have no splitting that is linear in k, or one with a coefficient under 0.05 eV Å.", "The remaining notes are on the crystal's structure and ground state.", "At its size, the gap in r²SCAN is typically 20 to 40% too narrow, by our tests, and can be under half the real one."]}, "run_times": {"this_property": ["r²SCAN+SOC single point with band energies (24 atoms, 36 k-points, with a search for the band edges over many further k-points): 60 s on 16 vCPUs (AMD EPYC)."]}}